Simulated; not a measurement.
{"formula": "SrZnO2", "space_group": "I-42d", "property": "orbital make-up of the electronic states", "method": {"name": "r²SCAN, with Löwdin's projections of the states", "program": "our DFT code", "known_error": "In our tests on 61 crystals, our DFT code and VASP agreed within 0.05 eV on a centre and 1 point on a share nine times in ten, but another choice of orbitals often changes a share by 10 to 60% of itself, and typically moves a centre by 0.1 eV, or by 0.3 for an early metal's d and 0.7 for a metal's p."}, "notes": ["Our DFT code projects the states on free atoms' orbitals, made orthogonal by Löwdin's method, and our own script averages over energy, so counts and shares are approximate.", "A shell's centre is the mean energy of the middle 80% of its filled states, over all its element's atoms, and its marks are the means around their 10% and 90% points. Its count includes its share of the bonds, so a formally empty shell has one too.", "What a shell has below the lowest energy that is counted, as in the 2s bands of N, O and F, is left out, so its count can be short.", "In our tests against measurement (in arXiv:1505.05245 and arXiv:2007.11150), r²SCAN put the d states of Zn and Cd 1.6 to 3.2 eV too high.", "Energies are from the valence-band top, and states are counted down to −12 eV, or −17 for Zn 3d. A shell may have gaps between its marks, so its centre is a mean and needn't be a level. Weight in a distant band can pull a mark far out, and the centre too.", "The shares of the highest filled and the lowest empty state are means over any states that are degenerate with them. Those within 0.3 eV can differ, since a flatter band nearby can outweigh that state.", "The empty d shell of Sr is projected on for the shares, and not for the counts.", "The d shell of Sr is wide enough to take in part of the neighbours' states, so its weight in the filled states can be too high.", "The remaining notes are on the crystal's structure and ground state.", "The gap in r²SCAN is typically 20 to 30% too narrow, by our tests."], "caution": "Some of these results are doubtful; see the notes after them.", "structure": {"cell": {"a": 5.712, "c": 6.971}, "sites": [["Sr", "4a", 0, 0, 0], ["Zn", "4b", 0, 0, 0.5], ["O", "8d", 0.3141, 0.25, 0.125]], "relaxed_in": "r²SCAN", "starting_structure": "a calculated one from the Alexandria database"}, "values": {"filled_shells": {"Zn 3d": {"electrons_per_atom": 9.9, "centre_eV": -4.87, "lower_mark_eV": -5.5, "upper_mark_eV": -2.5}, "O 2p": {"electrons_per_atom": 5.4, "centre_eV": -2.31, "lower_mark_eV": -5.1, "upper_mark_eV": -0.8}}, "shares_within_0.3_eV_of_the_valence_band_top_percent": {"O 2p": 78, "Zn 3d": 17, "Sr 4d": 2, "the rest": 3}, "shares_within_0.3_eV_of_the_conduction_band_bottom_percent": {"O 2p": 9, "Sr 4d": 1, "Zn 3d": 1, "the rest": 89}, "shares_of_the_highest_filled_state_percent": {"O 2p": 79, "Zn 3d": 17, "Sr 4d": 2, "the rest": 1}, "shares_of_the_lowest_empty_state_percent": {"O 2p": 6, "Sr 4d": 1, "Zn 3d": 1, "the rest": 92}}, "ground_state": {"method": "r²SCAN", "program": "our DFT code", "energy_above_hull_meV_per_atom": 97, "magnetic_order": "none"}, "notes_on_the_results": {"notes": ["The rest of the states lies in shells that aren't named, such as most elements' outer s, or in no orbital, as between the atoms. At the conduction-band bottom it is so large that the named shells are a poor description. Most metals' empty p shells aren't projected on, so their neighbours' counts and shares take in part of that weight.", "The remaining notes are on the crystal's structure and ground state.", "The crystal lies 97 meV per atom above another structure of this formula, a measured one (COD 1540012) in space group Pnma."]}, "run_times": {"this_property": ["Our DFT code, r²SCAN single point with density of states, 2 runs (8 atoms, 6×6×6 k-mesh, 14×14×14 k-mesh for the density of states): 13 s each on 16 vCPUs (AMD EPYC).", "Of these, the runs added for the analysis of the shells (methods run: r²SCAN) used 3.5 vCPU-minutes.", "Of these, the runs added for the analysis of the band edges (methods run: r²SCAN) used 3.5 vCPU-minutes.", "A calculation may also rest on runs that weren't added for it."]}}